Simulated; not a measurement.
{"formula": "BaSrZr2O6", "space_group": "Cmmm", "property": "Seebeck coefficient against doping and temperature", "of": {"carriers": "electrons"}, "method": {"name": "Boltzmann equation at a constant relaxation time, on r²SCAN's bands with spin–orbit coupling", "program": "The DFT code and BoltzTraP2 26.3.1", "known_error": "In our only tests with gaps over 1 eV in r²SCAN, on three oxides and TiCoSb, whose gaps reach 2.2 eV, it fell short of all 14 measured coefficients, typically by a third."}, "notes": ["BoltzTraP2 interpolated the bands from 317 k-points that symmetry leaves distinct, and misses further points near the edges by about 2 meV.", "Each mass is that of one parabolic band with as many electrons and the same conductivity or Seebeck coefficient.", "The values without an axis are for grains of all orientations side by side.", "While one sign of carrier conducts, the coefficient depends on how the relaxation time changes with energy, and not on its length. The second set of values has scattering in proportion to the density of states, which in doped crystals missed measurements by more, nearly always falling short, and sometimes had the wrong sign.", "Doping only moves the Fermi level in the static crystal's bands, which is crude at 10²¹ per cm³. Phonon drag and polarons are left out, and whether the crystal can be so doped or so heated isn't calculated.", "The remaining notes are on the crystal's structure and ground state.", "The gap in r²SCAN is typically 20 to 30% too narrow, by our tests."], "values": {"net_doping_per_cm3": [1e+18, 1e+19, 1e+20, 1e+21], "seebeck_coefficient_microvolt_per_K": {"300 K": [-470, -279, -128, -44], "600 K": [-591, -395, -213, -86], "900 K": [-662, -464, -274, -122]}, "seebeck_coefficient_with_scattering_by_density_of_states_microvolt_per_K": {"300 K": [-389, -201, -71, -11], "600 K": [-503, -308, -139, -33], "900 K": [-572, -375, -191, -59]}, "seebeck_coefficient_by_axis_microvolt_per_K": {"a": {"300 K": [-454, -263, -115, -47], "600 K": [-576, -380, -202, -88], "900 K": [-653, -455, -268, -124]}, "b": {"300 K": [-511, -322, -161, -51], "600 K": [-633, -436, -244, -97], "900 K": [-695, -497, -302, -136]}, "c": {"300 K": [-472, -281, -127, -40], "600 K": [-588, -391, -208, -79], "900 K": [-654, -456, -266, -114]}}, "conductivity_over_relaxation_time_1e18_per_ohm_m_s": {"300 K": [0.049, 0.48, 4.7, 43], "600 K": [0.047, 0.47, 4.6, 43], "900 K": [0.045, 0.45, 4.5, 42]}, "conductivity_over_relaxation_time_by_axis_1e18_per_ohm_m_s": {"a": {"300 K": [0.056, 0.55, 4.7, 39], "600 K": [0.047, 0.47, 4.4, 38], "900 K": [0.043, 0.43, 4.2, 38]}, "b": {"300 K": [0.017, 0.17, 2.2, 31], "600 K": [0.023, 0.23, 2.6, 31], "900 K": [0.027, 0.27, 2.8, 31]}, "c": {"300 K": [0.073, 0.73, 7.1, 60], "600 K": [0.07, 0.69, 6.8, 58], "900 K": [0.066, 0.65, 6.4, 56]}}, "fermi_level_above_the_conduction_band_bottom_eV": {"300 K": [-0.07, -0.01, 0.09, 0.32], "600 K": [-0.21, -0.09, 0.05, 0.3], "900 K": [-0.37, -0.19, 0.0, 0.28]}, "conductivity_mass_in_electron_masses": {"300 K": [0.58, 0.58, 0.6, 0.65], "600 K": [0.6, 0.61, 0.61, 0.66], "900 K": [0.63, 0.63, 0.63, 0.68]}, "seebeck_mass_in_electron_masses": {"300 K": [0.83, 0.86, 1.1, 1.5], "600 K": [1.1, 1.1, 1.2, 1.5], "900 K": [1.2, 1.2, 1.3, 1.5]}, "highest_power_factor_over_relaxation_time_1e10_W_per_m_K2_s": {"300 K": 8.6, "600 K": 32, "900 K": 62}, "doping_at_that_power_factor_per_cm3": {"300 K": 1e+21, "600 K": 1e+21, "900 K": 1e+21}, "seebeck_coefficient_at_that_power_factor_microvolt_per_K": {"300 K": -44, "600 K": -86, "900 K": -122}, "with_a_coefficient_of_at_least_100_microvolt_per_K": {"highest_power_factor_over_relaxation_time_1e10_W_per_m_K2_s": {"300 K": 8.2, "600 K": 30}, "doping_at_that_power_factor_per_cm3": {"300 K": 2e+20, "600 K": 7e+20}, "seebeck_coefficient_at_that_power_factor_microvolt_per_K": {"300 K": -102, "600 K": -100}}, "gap_of_these_bands_eV": 3.72}, "structure": {"cell": {"a": 8.279, "b": 8.332, "c": 4.196}, "sites": [["Ba", "2a", 0, 0, 0], ["Sr", "2b", 0.5, 0, 0], ["Zr", "4f", 0.25, 0.25, 0.5], ["O", "4e", 0.25, 0.25, 0], ["O", "4h", 0.2881, 0, 0.5], ["O", "4j", 0, 0.218, 0.5]], "relaxed_in": "r²SCAN", "starting_structure": "a calculated one from the Materials Project"}, "ground_state": {"method": "r²SCAN", "program": "dft", "energy_above_hull_meV_per_atom": 22, "magnetic_order": "none"}, "notes_on_the_results": {"notes": ["The bands have a gap of 3.72 eV, against a gap of 3.74 eV without spin–orbit coupling.", "Within 0.3 eV of their bottom, the conduction bands have minima at Γ (one valley), at Γ (one valley, 0.07 eV higher) and at Γ (one valley, 0.28 eV higher).", "The highest power factor is sought among the dopings of 10¹⁷ to 10²¹ per cm³ that give the coefficient the carriers' own sign, and leave the Fermi level within 0.5 eV of the gap. At 300, 600 and 900 K it is still rising at one of those limits. At 300 and 600 K its coefficient is under 100 μV/K in size, so the carriers' own conduction of heat would leave a poor thermoelectric."]}, "run_times": {"this_property": ["r²SCAN+SOC single point with band energies, 3 runs (10 atoms, 64 k-points): from 14 s (bands at 82 k-points) to 25 s (bands at 221 k-points) on 16 vCPUs, summing to 56 s.", "BoltzTraP2, band interpolation and Boltzmann transport (10 atoms, 13 bands, 317 irreducible k-points): 7 s on 4 vCPUs (AMD EPYC).", "BoltzTraP2, band interpolation and search for valleys (10 atoms, 13 bands, 317 irreducible k-points): 3 s on 4 vCPUs (AMD EPYC).", "Together these used 16 vCPU-minutes."]}}